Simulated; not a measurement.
{"formula": "TlMnScTe3", "space_group": "Cmcm", "property": "orbital make-up of the electronic states", "method": {"name": "r²SCAN+rVV10, with Löwdin's projections of the states", "program": "our DFT code", "known_error": "In our tests on 61 crystals, our DFT code and VASP agreed within 0.05 eV on a centre and 1 point on a share nine times in ten, but another choice of orbitals often changes a share by 10 to 60% of itself, and typically moves a centre by 0.1 eV, or by 0.3 for an early metal's d and 0.7 for a metal's p."}, "notes": ["Our DFT code projects the states on free atoms' orbitals, made orthogonal by Löwdin's method, and our own script averages over energy, so counts and shares are approximate.", "A shell's centre is the mean energy of the middle 80% of its filled states, over all its element's atoms, and its marks are the means around their 10% and 90% points. Its count includes its share of the bonds, so a formally empty shell has one too.", "The shares of the highest filled and the lowest empty state are means over any states that are degenerate with them. Those within 0.3 eV can differ, since a flatter band nearby can outweigh that state.", "The rest of the states lies in shells that aren't named, such as most elements' outer s, or in no orbital, as between the atoms. Most metals' empty p shells aren't projected on, so their neighbours' counts and shares take in part of that weight.", "The d shell of Sc is wide enough to take in part of the neighbours' states, so its weight in the filled states can be too high.", "These states are calculated without spin–orbit coupling, which would split Te 5p and Tl 6p.", "The remaining notes are on the crystal's structure and ground state.", "Without a U, the gap in r²SCAN+rVV10 of a compound with moments on an open d shell can be several times too narrow.", "With spin–orbit coupling a gap in r²SCAN+rVV10 is usually too narrow, so it needn't be nearer the real one than the gap without.", "r²SCAN+rVV10 can choose the wrong magnetic order, or give one to a crystal that really has none."], "caution": "The crystal's structure or ground state is in some doubt; see the notes after the results.", "structure": {"cell": {"a": 4.22, "b": 15.114, "c": 11.176}, "sites": [["Tl", "4c", 0, 0.2455, 0.25], ["Mn", "4c", 0, 0.5408, 0.25], ["Sc", "4a", 0, 0, 0], ["Te", "4c", 0, 0.9296, 0.25], ["Te", "8f", 0, 0.3673, 0.5469]], "relaxed_in": "r²SCAN+rVV10", "starting_structure": "a calculated one from the Alexandria database"}, "values": {"filled_shells": {"Tl 6s": {"electrons_per_atom": 1.9, "centre_eV": -4.89, "lower_mark_eV": -6.0, "upper_mark_eV": -1.4}, "Tl 6p": {"electrons_per_atom": 1.1, "centre_eV": null, "lower_mark_eV": null, "upper_mark_eV": -1.2}, "Mn 3d": {"electrons_per_atom": 5.5, "centre_eV": -3.02, "lower_mark_eV": -3.9, "upper_mark_eV": -1.1}, "Sc 3d": {"electrons_per_atom": 1.7, "centre_eV": -2.03, "lower_mark_eV": null, "upper_mark_eV": -0.8}, "Te 5s": {"electrons_per_atom": 1.8, "centre_eV": -10.74, "lower_mark_eV": -11.5, "upper_mark_eV": -8.4}, "Te 5p": {"electrons_per_atom": 4.6, "centre_eV": -2.22, "lower_mark_eV": -4.2, "upper_mark_eV": -0.7}}, "shares_within_0.3_eV_of_the_valence_band_top_percent": {"Te 5p": 72, "Mn 3d": 14, "Tl 6s": 6, "Sc 3d": 4, "Tl 6p": 2, "Te 5s": 1, "the rest": 3}, "shares_within_0.3_eV_of_the_conduction_band_bottom_percent": {"Sc 3d": 55, "Mn 3d": 26, "Te 5p": 6, "Tl 6p": 6, "the rest": 6}, "shares_of_the_highest_filled_state_percent": {"Te 5p": 73, "Mn 3d": 13, "Tl 6s": 9, "Sc 3d": 2, "Te 5s": 1, "the rest": 2}, "shares_of_the_lowest_empty_state_percent": {"Sc 3d": 56, "Mn 3d": 28, "Tl 6p": 7, "Te 5p": 2, "the rest": 7}}, "ground_state": {"method": "r²SCAN+rVV10", "program": "our DFT code", "energy_above_hull_meV_per_atom": 9, "magnetic_order": "antiferromagnetic"}, "notes_on_the_results": {"notes": ["Part of Tl 6p lies far down, among the s bands, which pull its lower mark down to −10.9 eV, and can pull its centre too, which comes out at −4.20 eV, so neither is given as a value.", "Part of Sc 3d lies far down, among the s bands, which pull its lower mark down to −6.6 eV, so that isn't given as a value.", "Energies are from the valence-band top, and states are counted down to −12 eV, or −17 for Tl 6s, Tl 6p, Sc 3d, Te 5s and Te 5p. A shell may have gaps between its marks, so its centre is a mean and needn't be a level. Weight in a distant band can pull a mark far out, and the centre too.", "The remaining notes are on the crystal's structure and ground state.", "The ground state's band edges weren't searched for again with spin–orbit coupling, so its gap with that may be too wide."]}, "run_times": {"this_property": ["Our DFT code, r²SCAN+rVV10 single point with density of states (24 atoms, 36 k-points, 280-point k-mesh for the density of states, spin-polarised): 1.8 min on 16 vCPUs (AMD EPYC)."]}}